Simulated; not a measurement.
{"formula": "Sm2ZrS5", "space_group": "Pnma", "property": "band gap under pressure", "method": {"name": "r²SCAN, from cells of slightly less and more volume with the shape and atoms relaxed, at 0 K", "program": "our DFT code", "known_error": "In our tests of r²SCAN on nine mostly stiff crystals without moments, the gap's dE/d ln V was on average 1.0 eV from the measured one and its dE/dP 7 meV per GPa, though a soft crystal's error per GPa can be many times that; none of those tests used our PAW files with 4f in the core."}, "notes": ["With 4f held in the core, the band edges are those of the other electrons, and the real crystal may have a 4f level between them.", "The remaining notes are on the crystal's structure and ground state.", "Sm is calculated as trivalent, with its 4f electrons held in the core, so their moment and levels are left out. Its PAW file is pslibrary's, regenerated with an added f projector that was set by agreement with VASP.", "Sm's empty 4f level may really lie below the conduction band, and narrow the gap.", "The gap in r²SCAN is typically 20 to 30% too narrow, by our tests."], "values": {"gap_slope_with_pressure_meV_per_GPa": -15.0, "gap_slope_with_log_volume_eV": 1.29, "least_direct_gap_slope_with_log_volume_eV": 1.29, "hydrostatic_bulk_modulus_GPa": 86.4}, "structure": {"cell": {"a": 11.648, "b": 7.893, "c": 7.342}, "sites": [["Sm", "8d", 0.1775, 0.0017, 0.0277], ["Zr", "4c", 0.4929, 0.25, 0.0761], ["S", "4c", 0.207, 0.25, 0.315], ["S", "4c", 0.3171, 0.25, 0.8368], ["S", "4c", 0.4962, 0.25, 0.4462], ["S", "8d", 0.09, 0.036, 0.6622]], "relaxed_in": "r²SCAN", "starting_structure": "a calculated one from the Materials Project"}, "ground_state": {"method": "r²SCAN", "program": "our DFT code", "energy_above_hull_meV_per_atom": 0, "band_gap_eV": 1.41, "magnetic_order_without_4f_moments": "none"}, "notes_on_the_results": {"notes": ["With 2% less and more volume (steps of 0.02 in ln V), and the shape and atoms relaxed, the pressure changes by +1.79 and −1.66 GPa, which is a bulk modulus of 86.4 GPa. Each 1% of volume changes a by 0.45%, b by 0.19% and c by 0.36%.", "The r²SCAN gap changes by −27 meV when squeezed and by +25 meV when stretched, so dE/d ln V is 1.29 eV and dE/dP is −15.0 meV per GPa.", "The gap stays direct, so the least direct gap has nearly the same slope."]}, "run_times": {"this_property": ["Our DFT code, r²SCAN relaxation in a fixed cell, 6 runs (32 atoms, 72 k-points): from 34 s (3 steps) to 55 s (5 steps) on 16 vCPUs (AMD EPYC), summing to 4.2 min.", "Our DFT code, r²SCAN single point with band energies, 3 runs (32 atoms, 18 k-points, bands at 33 k-points): 16 to 22 s each on 16 vCPUs (AMD EPYC), summing to 58 s.", "Together these used 82 vCPU-minutes."]}}